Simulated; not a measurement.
{"formula": "KAl2(PO4)2(OH)·4H2O", "space_group": "Pba2", "property": "surface energy and band edges", "of": {"face": "(1 0 0)", "termination": "H, with O at 0.09 Å beneath it as cut"}, "method": {"name": "r²SCAN+rVV10 on a slab, with HSE06 for the band edges that are marked so", "program": "dft", "known_error": "In our tests on ten faces, ionisation energies were on average 0.4 eV off in HSE06 and 0.8 in r²SCAN, and up to 1.1 and 1.7 too low (MgO), and seven faces' affinities 0.3 and 0.4 eV off on average, and up to 0.9 and 1.2; the surface energy is untested."}, "notes": ["Layers, chains or molecules can stay where the learned potential left them, with forces under the limit, so the outer atoms' moves are unsure.", "The slab is bare and stoichiometric. A learned potential (PET-OMat) chose its cut and starting positions, from which r²SCAN+rVV10 relaxed it, with its middle held. A reconstruction may have been missed.", "The remaining notes are on the crystal's structure and ground state.", "The gap in r²SCAN+rVV10 is typically 20 to 30% too narrow, by our tests."], "caution": "Some of these results are doubtful; see the notes after them.", "structure": {"cell": {"a": 9.239, "b": 9.784, "c": 5.455}, "sites": [["K", "2a", 0, 0, -0.0121], ["Al", "4c", 0.143, 0.3916, 0.0412], ["H", "2b", 0, 0.5, 0.3631], ["H", "4c", 0.0153, 0.7354, 0.3512], ["H", "4c", 0.1501, 0.2217, 0.3891], ["H", "4c", 0.2091, 0.8759, 0.4342], ["H", "4c", 0.2381, 0.5325, 0.4114], ["P", "4c", 0.1466, 0.6744, 0.7867], ["O", "2b", 0, 0.5, 0.1868], ["O", "4c", 0.0195, 0.3294, 0.8025], ["O", "4c", 0.0753, 0.2425, 0.2644], ["O", "4c", 0.1854, 0.7045, 0.5169], ["O", "4c", 0.2141, 0.5361, 0.8564], ["O", "4c", 0.202, 0.7867, 0.9573], ["O", "4c", 0.2288, 0.9519, 0.3199]], "relaxed_in": "r²SCAN+rVV10", "starting_structure": "a calculated one from the Materials Project", "slab": {"atoms": 162, "thickness_A": 27.7, "surface_cell": {"a": 5.45, "b": 9.78, "gamma": 90.0}}}, "values": {"surface_energy_J_per_m2": 0.71, "ionisation_energy_eV": 6.73, "electron_affinity_eV": 1.11, "ionisation_energy_hse06_eV": 7.57, "electron_affinity_hse06_eV": 0.65, "gap_at_face_eV": 5.62, "tensile_surface_stress_averaged_over_directions_N_per_m": 0.4, "outer_atoms_move_out_from_slab_middle_A": {"H": 0.23}}, "ground_state": {"method": "r²SCAN+rVV10", "program": "dft", "energy_above_hull_meV_per_atom": 0, "magnetic_order": "none"}, "notes_on_the_results": {"notes": ["Relaxing forms new H–O bonds of 0.96 Å in place of severed ones.", "It moves H atoms by up to 3.0 Å, so the values are of a face that has rearranged, and may no longer end as it was cut.", "The cut breaks 7.5 Al–O (1.82 to 2.02 Å), 3.7 H–O (0.98 Å) and 3.7 K–O (2.76 Å) bonds per nm², besides 3.7 H···O (1.68 Å) hydrogen bonds, for the two new faces together."]}, "run_times": {"this_property": ["The learned potential PET-OMat, first guess at the structure, which DFT may not use (54 atoms): 15 s on 4 vCPUs (AMD EPYC).", "The learned potential PET-OMat, screening and relaxations of candidate slabs, 6 runs: from 12 s (at most 128 atoms) to 28 min (at most 200 atoms, 7 faces) on 16 vCPUs (AMD EPYC), summing to 68 min.", "r²SCAN+rVV10 relaxation in a fixed cell, 5 runs (cell with vacuum): from 72 s (108 atoms, 6 k-points, 17 steps) to 3.2 min (108 atoms, 6 k-points, 14 steps) on 16 vCPUs, summing to 9.4 min.", "r²SCAN+rVV10 single point, 17 runs: from 6 s (54 atoms, 32 k-points) to 17 min (270 atoms, 30 k-points, cell with vacuum) on 16 vCPUs, summing to 39 min.", "r²SCAN+rVV10 single point with band energies, 3 runs: from 13 s (54 atoms, 16 k-points, bands at 1 k-point) to 3.2 min (162 atoms, 12 k-points, bands at 22 k-points, cell with vacuum) on 16 vCPUs (Intel Xeon), summing to 6.6 min.", "r²SCAN+rVV10 single point with band energies (54 atoms, 12 k-points, bands at 1 k-point): 37 s on 4 vCPUs (Intel Xeon).", "HSE06 single point, 3 runs: from 27 s (54 atoms, 12 k-points) to 4.0 min (108 atoms, 6 k-points, cell with vacuum) on 16 vCPUs, summing to 5.5 min.", "Together these used 34 vCPU-hours.", "These runs were for 4 cuts of its faces together."]}}